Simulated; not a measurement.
{"formula": "NbCo2B2", "space_group": "Cmc2_1", "property": "relaxed structure and formation energy", "method": {"name": "r²SCAN", "program": "dft", "known_error": "On magnetic metals in our tests, it missed measured formation enthalpies by 0.08 eV per atom and volumes by 2% on average. Its competing phases and elements may have used any of our builds. Put on one zero, their energies agreed within 0.13 meV per atom in nine of ten, but about one magnetic run in fifty ended in another state."}, "notes": ["A learned potential took the relaxation's first steps, and DFT finished it. No distortion of lower symmetry was looked for, except any that an order of spins or orbitals brings, so the crystal may be unstable against one.", "The hull is built from a list of measured and predicted phases of these elements, in the same method. Most of those were relaxed by a learned potential and then loosely by DFT, which in a few left the potential's cell as it was.", "In our tests the cohesive energies of 22 transition metals missed by 0.4 eV per atom on average, and a compound carries its elements' errors in proportion.", "The states at the Fermi level are averaged over about 0.1 eV.", "A label such as Co1 counts that element's sites, in the structure's order.", "The formation energy is relative to bcc Nb, ferromagnetic fcc Co (lower in r²SCAN than its usual form) and α-rhombohedral B.", "r²SCAN puts the magnetic metals Cr, Fe and Co too low in energy beside many of their compounds, so one that has been made can seem unstable, most of all where that element is among its competing phases. In our tests, the formation energies of CoSb, Co₂P, Zr₂Co, HfCo₂, FeGe, FeSi and Cr₃Si lay about 0.1 to 0.2 eV per atom above measured ones, but those of Pt's alloys with Cr or Fe (CrPt₃, FePt, FePt₃ and Fe₃Pt) lay about as far below."], "caution": "Some of these results are doubtful; see the notes after them.", "structure": {"cell": {"a": 3.202, "b": 9.534, "c": 6.31}, "sites": [["Nb", "4a", 0, 0.0845, 0], ["Co", "4a", 0, 0.1917, 0.3866], ["Co", "4a", 0, 0.3836, 0.1469], ["B", "4a", 0, 0.255, 0.6962], ["B", "4a", 0, 0.4313, 0.8131]], "relaxed_in": "r²SCAN", "before_relaxation": {"source": "a calculated one from the Alexandria database", "space_group": "Cmc2_1", "cell": {"a": 3.215, "b": 9.599, "c": 6.361}, "sites": [["Nb", "4a", 0, 0.085, 0], ["Co", "4a", 0, 0.1917, 0.3877], ["Co", "4a", 0, 0.3836, 0.1487], ["B", "4a", 0, 0.2559, 0.6973], ["B", "4a", 0, 0.4316, 0.8135]]}}, "values": {"formation_energy_eV_per_atom": -0.445, "energy_above_hull_meV_per_atom": 53, "cohesive_energy_eV_per_atom": 6.1, "band_gap_eV": 0.0, "states_at_fermi_level_per_eV_per_atom": 0.67, "unenhanced_sommerfeld_coefficient_mJ_per_K2_per_mol_of_atoms": 1.58, "density_g_per_cm3": 8.01, "volume_Å3_per_atom": 9.63, "magnetic_order": "antiferromagnetic", "kind_of_order_is_decided_in_this_method": true, "net_moment_μB_per_formula_unit": 0.0, "dimensions_of_bonding": 3, "is_polar": true, "nearest_neighbours_Å": {"B–B": 1.84, "Co–B": 2.04, "Nb–B": 2.47}, "neighbours": {"Nb": "7 B at 2.47 to 2.55 Å, 9 Co at 2.65 to 3.00 Å and 2 Nb at 3.20 Å", "Co1": "5 B (3 at 2.04 and 2 at 2.07 Å), 3 Co (1 at 2.37 and 2 at 2.40 Å) and 4 Nb (1 at 2.65, 1 at 2.73 and 2 at 2.76 Å)", "Co2": "4 B (1 at 2.05, 2 at 2.10 and 1 at 2.15 Å), 3 Co (1 at 2.37 and 2 at 2.40 Å) and 5 Nb (2 at 2.66, 2 at 2.76 and 1 at 3.00 Å) [CoB₄ tetrahedron, angles 99 to 118°]", "B1": "1 B at 1.84 Å, 5 Co (1 at 2.04, 2 at 2.07 and 2 at 2.10 Å) and 3 Nb (1 at 2.51 and 2 at 2.54 Å)", "B2": "1 B at 1.84 Å, 4 Co (2 at 2.04, 1 at 2.05 and 1 at 2.15 Å) and 4 Nb (2 at 2.47 and 2 at 2.55 Å)"}, "lowest_mixture_of_other_formulas": [{"formula": "NbCoB2", "space_group": "Pnma", "share_of_atoms": 0.8, "formation_energy_eV_per_atom": -0.622, "structure_is_from": "our own calculations"}, {"formula": "Co", "share_of_atoms": 0.2}], "energy_above_that_mixture_meV_per_atom": 53}, "notes_on_the_results": {"notes": ["Another structure of this formula, one from OQMD in space group I4/mmm, lies 37 meV per atom below the crystal. That structure has a formation energy of −0.482 eV per atom and 9.5 Å³ per atom, and is listed with 5 atoms in its primitive cell. On its own mesh of k-points, that structure's gap is zero in r²SCAN.", "DFT often gives a metal weak moments that the real one lacks, so this one's may not be real."]}, "run_times": {"relaxation_and_ground_state": ["The learned potential PET-OMat, first guess at the structure, which DFT may not use (10 atoms): 8 s on 4 vCPUs (AMD EPYC).", "r²SCAN single point, 9 runs (10 atoms): from 11 s (432 k-points, light settings) to 49 s (432 k-points, spin-polarised, light settings) on 4 vCPUs (Intel Xeon), summing to 4.1 min.", "r²SCAN single point, 7 runs (spin-polarised): from 32 s (20 atoms, 216 k-points, light settings) to 4.3 min (20 atoms, 480 k-points) on 16 vCPUs (Intel Xeon), summing to 9.8 min.", "r²SCAN relaxation, 3 runs (6 steps): from 12 s (10 atoms, 400 k-points) to 3.4 min (20 atoms, 192 k-points, spin-polarised) on 16 vCPUs (Intel Xeon), summing to 3.8 min.", "r²SCAN single point with band energies, 2 runs (20 atoms, 480 k-points, bands at 282 k-points, spin-polarised): 3.0 to 4.3 min each on 16 vCPUs (Intel Xeon).", "Together these used 5.9 vCPU-hours."]}}